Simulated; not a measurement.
{"formula": "Li2CdPb", "space_group": "Fm-3m", "property": "plasma frequency and Fermi velocity", "method": {"name": "r²SCAN", "program": "The DFT code and BoltzTraP2 26.3.1", "known_error": "In our tests on 28 metals, its plasma frequencies missed the measured ones by 13% in the median and were mostly too high, most of all in the magnets Fe and FeSn, at 1.7 and 2.6 times the measured."}, "notes": ["BoltzTraP2 interpolated the bands from 104 irreducible k-points. The sums over the Fermi surface are at 300 K, without spin–orbit coupling. The plasma frequency is Drude's, unscreened. All electrons are taken to have one mean free path λ, which isn't calculated. Correlations that make electrons heavier are left out."], "structure": {"cell": {"a": 6.798}, "sites": [["Li", "8c", 0.25, 0.25, 0.25], ["Cd", "4a", 0, 0, 0], ["Pb", "4b", 0.5, 0.5, 0.5]], "relaxed_in": "r²SCAN", "starting_structure": "a calculated one from the Materials Project"}, "values": {"plasma_frequency_eV": 6.97, "rms_fermi_velocity_1e5_m_per_s": 11.0, "resistivity_times_mean_free_path_1e-16_ohm_m2": 11.3}, "ground_state": {"method": "r²SCAN", "program": "dft", "energy_above_hull_meV_per_atom": 11, "magnetic_order": "none"}, "notes_on_the_results": {"notes": ["On their own k-mesh, these sums have 0.30 states per eV and atom at the Fermi level.", "The remaining notes are on the crystal's structure and ground state.", "Spin–orbit coupling takes the ground state's density of states at the Fermi level from 0.30 to 0.24 per eV per atom."]}, "run_times": {"this_property": ["r²SCAN single point with band energies, 3 runs (4 atoms, 8×8×8 k-mesh): from 7 s (bands at 45 k-points) to 11 s (bands at 320 k-points) on 4 vCPUs (AMD EPYC), summing to 26 s.", "BoltzTraP2, band interpolation and Boltzmann transport, 2 runs (4 atoms, 3 bands): 10 s (45 irreducible k-points) and 10 s (104 irreducible k-points) on 4 vCPUs (AMD EPYC).", "Together these used 3.1 vCPU-minutes."]}}